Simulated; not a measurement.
{"material": "Hf0.5Zr0.5O2 with Si on 3.12% of the cation sites, stress-free", "series": ["Fluorite oxides with 1 Si on cation sites, in a cell of 32 formula units, stress-free: the host changes", "Hf0.5Zr0.5O2 with 1 X on cation sites, in a cell of 32 formula units, stress-free: the element X changes", "Hf0.5Zr0.5O2 with n Si on cation sites, in a cell of 32 formula units, stress-free: the number n changes"], "method": "Plane-wave PAW DFT in our DFT code, with static nuclei, in a neutral periodic cell of 32 formula units, Zr16Hf15SiO64. Structures were searched with the learned potential PET-MAD, which also proposed the steps, and relaxed on r²SCAN+rVV10's forces at the k-point (¼, ¼, ¼). Values in r²SCAN, PBEsol and LDA are each relaxed again in that functional, on its own lattice, and HSE06's are single points on the r²SCAN+rVV10 structures. Energies, gaps and charges are taken on four k-points that include Γ, after a search for lower electronic states, which also tries spin in the main method, and in the others if the gap is narrow. A gap is between the last filled and the first empty level there, a defect's included. The smooth cutoff is centred at 570 eV, or 510 eV in HSE06. The cell's edges are free and its angles held. The polar phase's long axis is a, its polar and spacer layers alternate along b, and its polar axis is c. Space groups are those of the pure oxides. The starting state was tested for a plateau by relaxing its atoms further, towards 0.001 eV/Å, and then its cell if they moved, and any fall of over 0.5 meV per formula unit was kept. The reversed states and any minimum on a route weren't tested so. The cations are in one fixed quasi-random arrangement. Coordinations are Hoppe's effective ones, with their weighted bond lengths. The dopants' and vacancies' sites aren't searched again in the reversed state, so it can differ in energy. Uniform reversal is a climbing elastic band on which the rows of anions along c are held in step, as is the ions' net shift along a and b. The atoms are otherwise free. A barrier is its top over the starting state. That top wasn't tested for a second unstable direction, so a lower way may lie beside it. The polarisation is half the charge that a reversal moves along c, by Berry phases. Those phases, and the images' and the reversed state's energies, are at (¼, ¼, ¼). The steepest slope is the field along c at which the band's own path would run downhill throughout. Nothing is relaxed in a field, so it only estimates the intrinsic coercive field. Real films switch by nuclei and moving walls, at lower fields. The free path holds no atoms, and its barrier depends on the cell's size. It was searched with PET-MAD, on which its way between the saddles rests. The other methods have only the saddle that is highest in the main one.", "known_errors": ["The checks against measurements give mean differences, for r²SCAN+rVV10 unless another method is named. Our marks were set beforehand. A value's is in brackets, and changes between compositions or stresses have to be within 50% of their size, with 80% going the right way.", "The polarisation by the tetragonal route, against spontaneous ones inferred from Y-doped HfO2 films: 12% off on 3 values (mark 20%). This met our marks.", "That polarisation, against √3 times the remanent one of (111) HfO2 films with Ce, Y or Zr: 2.1 times as large on 5 values (mark 20%); the changes are 46% off; 2 of 2 go the right way. This missed our marks. A remanent value counts only the part of a film that is polar and switches.", "The steepest slope of a uniform reversal's energy against its polarisation, on the route where it's least, against the coercive fields along c of (111) HfO2 films with Ce, Y or Zr: 7.7 times as large on 5 values (mark 50%). This missed our marks. Films switch by nuclei and moving walls.", "Barriers have no measured values. Other dopants weren't checked, nor the effects of vacancies or strain.", "VASP's r²SCAN+rVV10 differs by 4% on 22 barriers (of 74 meV per formula unit on average).", "In undoped crystals, on 24 barriers (of 106 meV per formula unit on average), the differences from the RPA are 5% for r²SCAN+rVV10, 7% for r²SCAN, 5% for PBEsol, 9% for LDA and 12% for HSE06.", "The free path is searched twice, the second time harder, and the lower sound one is kept. ", "Our DFT code warns that the Berry phases' mesh is coarse, but 2×2×4 k-points changed 15 polarisations by 0.3% at most.", "Another quasi-random arrangement of the dopants changed 48 uniform barriers by 11% on average, and 37 meV per formula unit at most."], "doubts": ["Some of these results are doubtful; see the notes after them."], "starting_state": {"r²SCAN+rVV10": {"a_b_c_A": [5.244, 5.022, 5.061], "volume_per_cation_site_A3": 33.31, "by_element": {"Si": {"coordination": 4.6, "bond_A": 1.757, "bader_charge_e": 3.27}, "Hf": {"coordination": 6.7, "bond_A": 2.129, "bader_charge_e": 2.73}, "Zr": {"coordination": 6.7, "bond_A": 2.144, "bader_charge_e": 2.69}, "O": {"coordination": 3.3, "bond_A": 2.111, "bader_charge_e": -1.36}}, "mean_anion_shifts_from_fluorite_A": {"tetragonal_along_a": 0.353, "polar_along_c": 0.275, "antipolar_along_c": 0.307}}, "gap_eV": {"r²SCAN+rVV10": 4.45, "HSE06": 5.59}}, "uniform_reversal": {"by the tetragonal structure": {"motion": "The threefold oxygens go back through their fluorite sites, and the same layers end polar.", "barrier_meV_per_formula_unit": {"r²SCAN+rVV10": 28.4, "r²SCAN": 24.7, "PBEsol": 28.9, "HSE06": 20.9}, "polarisation_uC_per_cm2": {"r²SCAN+rVV10": 50.1, "r²SCAN": 47.9, "PBEsol": 50.7, "LDA": 53.0}, "steepest_slope_as_a_field_there_and_back_MV_per_cm": {"r²SCAN+rVV10": [9.5, 7.6], "r²SCAN": [8.9, 7.9], "PBEsol": [10.0, 9.1], "LDA": [11.0, 10.3]}, "reversed_state's_energy_meV_per_formula_unit": {"r²SCAN+rVV10": 1.1, "r²SCAN": -0.7, "PBEsol": -1.0, "LDA": 0.2}, "r²SCAN+rVV10": {"tetragonal_minimum": "yes", "anions'_mean_travel_against_the_cations_A": 0.534, "effective_charge_of_an_anion_over_that_travel_e": -1.95, "images": {"charge_switched_uC_per_cm2": [0.0, 4.5, 12.4, 22.3, 28.7, 38.4, 52.0, 64.3, 75.9, 80.8, 87.4, 94.0, 100.2], "energy_meV_per_formula_unit": [0.0, 8.3, 19.3, 28.4, 26.8, 15.7, 5.5, 12.6, 20.6, 19.7, 16.0, 6.8, 1.1], "largest_force_left_eV_per_A": 0.04}}, "top": {"r²SCAN+rVV10": {"a_b_c_A": [5.251, 5.057, 5.064], "volume_per_cation_site_A3": 33.62, "by_element": {"Si": {"coordination": 4.0, "bond_A": 1.701, "bader_charge_e": 3.29}, "Hf": {"coordination": 6.4, "bond_A": 2.12, "bader_charge_e": 2.73}, "Zr": {"coordination": 6.3, "bond_A": 2.129, "bader_charge_e": 2.69}, "O": {"coordination": 3.1, "bond_A": 2.098, "bader_charge_e": -1.37}}, "mean_anion_shifts_from_fluorite_A": {"tetragonal_along_a": 0.343, "polar_along_c": 0.153, "antipolar_along_c": 0.138}}, "gap_eV": {"r²SCAN+rVV10": 4.61, "HSE06": 5.76}}}, "with the layers changing roles": {"motion": "The spacer layers turn polar as the polar ones turn into spacers. Halfway is the Pbcn structure, or the tetragonal one where the antipolar shift vanishes.", "barrier_meV_per_formula_unit": {"r²SCAN+rVV10": 79.7, "r²SCAN": 54.3, "PBEsol": 77.6, "HSE06": 40.9}, "HSE06_along_the_band": {"about": "The r²SCAN+rVV10 top is image 5, where the start is 0. HSE06 was run on each inner image whose r²SCAN+rVV10 energy over the start is positive and exceeds 80% of HSE06's at that top, and its highest counts as its top. Its own path wasn't relaxed.", "energy_by_image_meV_per_formula_unit": {"3": 33.1, "4": 40.9, "5": 35.7, "6": 22.8, "7": 19.0, "8": 28.9, "9": 35.0, "10": 25.1}}, "another_way": "In r²SCAN+rVV10 this band keeps an antipolar shift halfway, as the Pbcn structure does. A second band to the same state, begun by the tetragonal structure, has a barrier of 48.8 meV per formula unit. So this route's other values aren't for the lowest way to that state.", "polarisation_uC_per_cm2": {"r²SCAN+rVV10": 50.2, "r²SCAN": 48.0, "PBEsol": 50.8, "LDA": 53.1}, "steepest_slope_as_a_field_there_and_back_MV_per_cm": {"r²SCAN+rVV10": [12.3, 14.2], "r²SCAN": [10.1, 11.4], "PBEsol": [12.5, 14.0]}, "reversed_state's_energy_meV_per_formula_unit": {"r²SCAN+rVV10": 2.7, "r²SCAN": 1.0, "PBEsol": 0.2, "LDA": 1.2}, "no_field": "In LDA the band takes another way, or is too irregular for one.", "antipolar_shift_near_halfway_A": {"r²SCAN+rVV10": 0.34, "r²SCAN": 0.35, "PBEsol": 0.34, "LDA": 0.01}, "r²SCAN+rVV10": {"anions'_mean_travel_against_the_cations_A": 0.536, "effective_charge_of_an_anion_over_that_travel_e": -1.95, "images": {"charge_switched_uC_per_cm2": [0.0, 5.9, 14.6, 27.2, 37.0, 44.2, 50.3, 56.1, 60.5, 69.3, 78.9, 89.7, 100.4], "energy_meV_per_formula_unit": [0.0, 10.7, 23.5, 55.4, 75.2, 79.9, 76.9, 75.9, 77.2, 70.6, 47.8, 16.8, 2.7], "largest_force_left_eV_per_A": 0.04}}, "top": {"r²SCAN+rVV10": {"a_b_c_A": [5.517, 4.993, 5.125], "volume_per_cation_site_A3": 35.3, "by_element": {"Si": {"coordination": 5.9, "bond_A": 1.838, "bader_charge_e": 3.3}, "Hf": {"coordination": 5.7, "bond_A": 2.08, "bader_charge_e": 2.73}, "Zr": {"coordination": 5.7, "bond_A": 2.097, "bader_charge_e": 2.7}, "O": {"coordination": 2.8, "bond_A": 2.074, "bader_charge_e": -1.37}}, "mean_anion_shifts_from_fluorite_A": {"tetragonal_along_a": 0.488, "polar_along_c": 0.045, "antipolar_along_c": 0.307}}, "gap_eV": {"r²SCAN+rVV10": 4.85, "HSE06": 6.0}}}, "across the cation planes": {"motion": "The threefold oxygens go on through a plane of cations, by the Pbcm structure. That moves charge the opposite way to the other two routes.", "barrier_meV_per_formula_unit": {"r²SCAN+rVV10": 158.1, "r²SCAN": 171.3, "PBEsol": 158.1, "LDA": 153.6, "HSE06": 189.5}, "polarisation_uC_per_cm2": {"r²SCAN+rVV10": 71.7, "r²SCAN": 73.2, "PBEsol": 71.3, "LDA": 71.0}, "steepest_slope_as_a_field_there_and_back_MV_per_cm": {"r²SCAN+rVV10": [23.7, 19.0], "r²SCAN": [25.0, 19.4], "PBEsol": [22.9, 18.8], "LDA": [22.8, 19.7]}, "reversed_state's_energy_meV_per_formula_unit": {"r²SCAN+rVV10": 2.2, "r²SCAN": 0.4, "PBEsol": -0.1, "LDA": 1.0}, "r²SCAN+rVV10": {"anions'_mean_travel_against_the_cations_A": 0.731, "effective_charge_of_an_anion_over_that_travel_e": -2.04, "images": {"charge_switched_uC_per_cm2": [0.0, 7.7, 18.1, 30.8, 49.5, 71.0, 93.2, 112.2, 125.3, 135.9, 143.3], "energy_meV_per_formula_unit": [0.0, 9.3, 49.7, 90.2, 135.3, 158.1, 132.7, 83.3, 48.6, 10.1, 2.2], "largest_force_left_eV_per_A": 0.07}}, "top": {"r²SCAN+rVV10": {"a_b_c_A": [5.26, 4.975, 4.966], "volume_per_cation_site_A3": 32.49, "by_element": {"Si": {"coordination": 4.8, "bond_A": 1.784, "bader_charge_e": 3.27}, "Hf": {"coordination": 6.2, "bond_A": 2.112, "bader_charge_e": 2.72}, "Zr": {"coordination": 6.1, "bond_A": 2.127, "bader_charge_e": 2.67}, "O": {"coordination": 3.0, "bond_A": 2.089, "bader_charge_e": -1.36}}, "mean_anion_shifts_from_fluorite_A": {"tetragonal_along_a": 0.349, "polar_along_c": 0.623, "antipolar_along_c": 0.634}}, "gap_eV": {"r²SCAN+rVV10": 4.52, "HSE06": 5.61}}}}, "easiest_uniform_route": {"r²SCAN+rVV10": "by the tetragonal structure", "r²SCAN": "by the tetragonal structure", "PBEsol": "by the tetragonal structure", "HSE06": "by the tetragonal structure", "note": "r²SCAN+rVV10 counts the second band with the layers changing roles. The other methods have only the first bands."}, "lowest_free_path_found": {"search": "PET-MAD relaxed 14 paths, towards 3 reversed states. The one that was kept, by its r²SCAN+rVV10 top, began as the route by the tetragonal structure, taken as a moving front. It has 6 high summits in PET-MAD, of which r²SCAN+rVV10 refined 1. No path began from the second, lower band with the layers changing roles, which might have led to a lower one.", "barrier_meV_per_formula_unit": {"r²SCAN+rVV10": 16.9, "r²SCAN": 14.0, "PBEsol": 19.2, "LDA": 19.1, "HSE06": 11.8}, "r²SCAN+rVV10": {"barrier_eV_per_cell": 0.54, "barrier_over_the_lowest_uniform_one": 0.6, "rows_of_oxygen_at_the_top": {"under a fifth of the way": 2, "on their way": 6, "over four fifths of the way": 0}}, "top": {"r²SCAN+rVV10": {"a_b_c_A": [5.227, 5.057, 5.069], "volume_per_cation_site_A3": 33.5, "by_element": {"Si": {"coordination": 4.0, "bond_A": 1.676, "bader_charge_e": 3.3}, "Hf": {"coordination": 6.3, "bond_A": 2.121, "bader_charge_e": 2.73}, "Zr": {"coordination": 6.3, "bond_A": 2.133, "bader_charge_e": 2.7}, "O": {"coordination": 3.1, "bond_A": 2.098, "bader_charge_e": -1.37}}, "mean_anion_shifts_from_fluorite_A": {"tetragonal_along_a": 0.321, "polar_along_c": 0.119, "antipolar_along_c": 0.095}}, "gap_eV": {"r²SCAN+rVV10": 4.68, "HSE06": 5.84}}}, "changes": {"from": "Hf0.5Zr0.5O2, stress-free", "the barrier to uniform reversal by the tetragonal structure, in meV per formula unit": {"r²SCAN+rVV10": -33.8, "r²SCAN": -36.4, "PBEsol": -30.3, "HSE06": -38.5, "methods_agree_on_the_sign": "yes"}, "the barrier to uniform reversal with the layers changing roles, in meV per formula unit": {"r²SCAN+rVV10": -18.6, "r²SCAN": -15.8, "PBEsol": -19.7, "HSE06": -13.4, "methods_agree_on_the_sign": "yes among these, but there is no value in LDA"}, "the barrier to uniform reversal across the cation planes, in meV per formula unit": {"r²SCAN+rVV10": 9.9, "r²SCAN": 9.5, "PBEsol": 5.7, "LDA": 5.3, "HSE06": 8.0, "methods_agree_on_the_sign": "yes"}, "the barrier on the lowest free path found, in meV per formula unit": {"methods_agree_on_the_sign": "yes", "note": "The two paths lead to different reversed states, by different routes, which the methods can rank differently."}, "the polarisation that reverses by the tetragonal structure, in μC/cm²": {"r²SCAN+rVV10": -3.7, "r²SCAN": -4.1, "PBEsol": -3.8, "LDA": -3.7, "methods_agree_on_the_sign": "yes"}, "the polarisation that reverses across the cation planes, in μC/cm²": {"r²SCAN+rVV10": 4.4, "r²SCAN": 4.7, "PBEsol": 4.3, "LDA": 4.3, "methods_agree_on_the_sign": "yes"}}, "r²SCAN+rVV10_structure_at_the_top_by_the_tetragonal_structure": {"cell_A": [[10.502, 0.0, 0.0], [0.0, 10.113, 0.0], [0.0, 0.0, 10.128]], "fractional_positions": {"Si": "0.0016 0.9974 0.0196", "Hf": "0.0142 0.0096 0.5056; 0.9866 0.2418 0.7653; 0.0110 0.5071 0.5086; 0.9893 0.7466 0.2564; 0.2604 0.2446 0.5082; 0.2617 0.7442 0.5072; 0.4934 0.2480 0.2577; 0.4867 0.2511 0.7520; 0.5096 0.5063 0.0044; 0.5135 0.5076 0.5063; 0.4907 0.7430 0.2575; 0.7348 0.0112 0.7528; 0.7498 0.2501 0.0019; 0.7667 0.2451 0.5029; 0.7536 0.7535 0.0113", "Zr": "0.9918 0.2393 0.2483; 0.0033 0.5001 0.0118; 0.9971 0.7555 0.7730; 0.2425 0.0091 0.2568; 0.2331 0.9973 0.7616; 0.2615 0.2479 0.0131; 0.2411 0.5076 0.2608; 0.2336 0.4990 0.7575; 0.2610 0.7397 0.0078; 0.5061 0.0052 0.0055; 0.5092 0.0085 0.5061; 0.4894 0.7456 0.7547; 0.7384 0.0024 0.2564; 0.7431 0.5047 0.2565; 0.7462 0.5082 0.7571; 0.7672 0.7481 0.5123", "O": "0.1487 0.1468 0.1399; 0.1107 0.1420 0.3837; 0.1419 0.1422 0.6403; 0.0733 0.0926 0.9002; 0.0868 0.3974 0.1625; 0.1747 0.4025 0.4196; 0.0751 0.3969 0.6628; 0.1531 0.3638 0.8973; 0.1405 0.6450 0.1412; 0.1090 0.6429 0.3878; 0.1462 0.6420 0.6392; 0.1040 0.6161 0.8877; 0.0719 0.9115 0.1466; 0.1732 0.9011 0.4167; 0.0748 0.9024 0.6640; 0.1639 0.8582 0.8907; 0.3975 0.1153 0.1397; 0.3593 0.1172 0.3859; 0.3918 0.1166 0.6359; 0.3427 0.1115 0.8904; 0.3372 0.3606 0.1621; 0.4225 0.3576 0.4120; 0.3304 0.3570 0.6593; 0.4143 0.3586 0.9089; 0.3948 0.6129 0.1373; 0.3610 0.6162 0.3860; 0.3943 0.6149 0.6333; 0.3559 0.6087 0.8866; 0.3291 0.8564 0.1619; 0.4221 0.8565 0.4104; 0.3303 0.8583 0.6586; 0.4162 0.8562 0.9103; 0.6467 0.1350 0.1314; 0.6105 0.1394 0.3810; 0.6418 0.1443 0.6298; 0.5930 0.1414 0.8829; 0.5870 0.3913 0.1554; 0.6720 0.3967 0.4117; 0.5800 0.4012 0.6627; 0.6632 0.4011 0.9089; 0.6430 0.6354 0.1350; 0.6107 0.6396 0.3845; 0.6461 0.6397 0.6357; 0.6044 0.6440 0.8887; 0.5816 0.8908 0.1582; 0.6736 0.9004 0.4172; 0.5791 0.8998 0.6629; 0.6705 0.9036 0.9126; 0.9045 0.0981 0.1095; 0.8622 0.1159 0.3732; 0.8931 0.1153 0.6274; 0.8340 0.1409 0.8643; 0.8360 0.3489 0.1596; 0.9239 0.3564 0.4094; 0.8311 0.3559 0.6600; 0.9063 0.3688 0.9061; 0.8926 0.6115 0.1369; 0.8617 0.6169 0.3845; 0.8992 0.6183 0.6379; 0.8539 0.6345 0.8862; 0.8253 0.8433 0.1787; 0.9258 0.8574 0.4172; 0.8307 0.8555 0.6763; 0.9229 0.8801 0.9373"}}, "notes_on_the_results": {"doubts": ["In LDA the band with the layers changing roles settled on another way than in r²SCAN+rVV10, so its top (44.5 meV per formula unit) isn't counted as this route's barrier.", "On the free path HSE06 has only a point at the r²SCAN+rVV10 top, and is much lower there. Its own top may lie elsewhere on that path and be higher."]}, "run_times": ["tighter r²SCAN+rVV10 relaxations of the phases in our DFT code, 5 runs (96 atoms): 79 to 93 s each on 8 vCPUs (Intel Xeon).", "one route's r²SCAN+rVV10 relaxations and elastic bands in our DFT code, with starts and steps from PET-MAD, 4 runs (96 atoms): 844 to 1,361 s each on 4 vCPUs (AMD EPYC).", "a search for paths with PET-MAD, and its r²SCAN+rVV10 saddles in our DFT code (96 atoms): 987 s on 8 vCPUs (AMD EPYC).", "a search for paths with PET-MAD, and its r²SCAN+rVV10 saddles in our DFT code (96 atoms): 807 s on 16 vCPUs (AMD EPYC).", "r²SCAN+rVV10 single points in our DFT code, with a search for lower electronic states and Bader charges (96 atoms): 1,172 s on 8 vCPUs (AMD EPYC).", "the phases, bands and saddle relaxed again in r²SCAN, in our DFT code, with steps from PET-MAD (96 atoms): 2,558 s on 4 vCPUs (AMD EPYC).", "tighter r²SCAN relaxations of the phases in our DFT code (96 atoms): 602 s on 8 vCPUs (Intel Xeon).", "r²SCAN single points in our DFT code, with a search for lower electronic states (96 atoms): 534 s on 8 vCPUs (AMD EPYC).", "the phases, bands and saddle relaxed again in PBEsol, in our DFT code, with steps from PET-MAD (96 atoms): 1,714 s on 4 vCPUs (AMD EPYC).", "tighter PBEsol relaxations of the phases in our DFT code (96 atoms): 457 s on 8 vCPUs (Intel Xeon).", "PBEsol single points in our DFT code, with a search for lower electronic states (96 atoms): 128 s on 8 vCPUs (AMD EPYC).", "the phases, bands and saddle relaxed again in LDA, in our DFT code, with steps from PET-MAD (96 atoms): 2,711 s on 4 vCPUs (AMD EPYC).", "tighter LDA relaxations of the phases in our DFT code (96 atoms): 319 s on 8 vCPUs (Intel Xeon).", "LDA single points in our DFT code, with a search for lower electronic states (96 atoms): 67 s on 16 vCPUs (AMD EPYC).", "HSE06 single points in our DFT code, with a search for lower electronic states (96 atoms): 73 s on one H200.", "r²SCAN+rVV10 single points in our DFT code, with a search for lower electronic states and Berry phases (96 atoms): 1,456 s on 8 vCPUs (AMD EPYC).", "r²SCAN single points in our DFT code, with a search for lower electronic states and Berry phases (96 atoms): 1,066 s on 16 vCPUs (AMD EPYC).", "PBEsol single points in our DFT code, with a search for lower electronic states and Berry phases (96 atoms): 290 s on 16 vCPUs (AMD EPYC).", "LDA single points in our DFT code, with a search for lower electronic states and Berry phases (96 atoms): 241 s on 16 vCPUs (AMD EPYC).", "one route's r²SCAN+rVV10 relaxations and elastic bands in our DFT code, with starts and steps from PET-MAD (96 atoms): 711 s on 8 vCPUs (AMD EPYC).", "r²SCAN+rVV10 single points in our DFT code, with a search for lower electronic states (96 atoms): 85 s on 16 vCPUs (AMD EPYC).", "HSE06 single points in our DFT code, with a search for lower electronic states (96 atoms): 67 s on one H100."]}